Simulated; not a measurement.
{"formula": "AgF", "space_group": "Cmcm", "property": "band gap", "method": {"name": "HSE06, without phonons or spin–orbit coupling, but for the values that name the coupling", "program": "dft", "known_error": "In our tests on 80 compounds of Cu or Ag, HSE06 missed the measured gap by 0.35 eV on average, and was usually too narrow."}, "notes": ["HSE06's band edges were sought on its k-mesh, at points where the ground state's bands lie at or near their edges, and where its own levels pointed to a narrower gap. So a place that symmetry doesn't fix is usually taken from those bands, and is only rough.", "The change that spin–orbit coupling makes to the gap is from HSE06 made self-consistent with it.", "Coordinates of k are in the reciprocal axes of the conventional cell.", "The remaining notes are on the crystal's structure and ground state.", "r²SCAN puts Cu's and Ag's filled d levels too high, so such a compound's gap is typically 1 to 2 eV too narrow, and can close."], "values": {"band_gap_eV": 1.04, "gap_type": "indirect", "valence_top_at": "near k = (0.51, 0.02, 0)", "conduction_bottom_at": "Γ", "least_direct_gap_eV": 2.1, "least_direct_gap_at": "Γ", "band_gap_with_spin_orbit_eV": 0.99, "least_direct_gap_with_spin_orbit_eV": 2.02}, "measured": ["Measured on AgF (Fm-3m): band gap 2.8 eV (4.8 K).", "Measured on AgF (rocksalt, Fm-3m): band gap 2.8 eV (indirect).", "Measured on AgF (Fm-3m): smallest direct gap 4.63 eV (single crystal, direct transition at zone centre)."], "structure": {"cell": {"a": 3.104, "b": 9.601, "c": 3.771}, "sites": [["Ag", "4c", 0, 0.1146, 0.25], ["F", "4c", 0, 0.3718, 0.25]], "relaxed_in": "r²SCAN", "starting_structure": "a calculated one from the Open Quantum Materials Database"}, "ground_state": {"method": "r²SCAN", "program": "dft", "energy_above_hull_meV_per_atom": 11, "band_gap_eV": 0.0, "magnetic_order": "none"}, "notes_on_the_results": {"notes": ["The structure was relaxed as a metal's, since r²SCAN leaves it no gap.", "The remaining notes are on the crystal's structure and ground state.", "The crystal lies 11 meV per atom above another structure of this formula, one from our own calculations in space group P6_3/mmc."]}, "run_times": {"this_property": ["HSE06 single point with band energies (4 atoms, 288 k-points, bands at 3 k-points): 8 s on 16 vCPUs (Intel Xeon).", "r²SCAN+SOC single point with band energies (4 atoms, 480 k-points, with a search for the band edges over many further k-points): 7 s on 16 vCPUs (Intel Xeon).", "HSE06+SOC single point with band energies (4 atoms, 288 k-points, bands at 1 k-point): 63 s on 16 vCPUs (Intel Xeon).", "Together these used 21 vCPU-minutes."]}}